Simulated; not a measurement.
{"formula": "Cu2BeSiSe4", "space_group": "I-42m", "property": "spin–orbit splittings at the band edges", "method": {"name": "r²SCAN with spin–orbit coupling", "program": "dft", "known_error": "In our tests on 11 semiconductors with no atom heavier than tellurium, r²SCAN's split-off energies were typically 5% under the measured ones (in Carrier and Wei, arXiv:cond-mat/0403409), while its gaps are usually too narrow, and its spin splittings have had only one test against measurement (Sakano et al., arXiv:1205.3005)."}, "notes": ["The bands, and so the gap, were made self-consistent with spin–orbit coupling, with no atom moved.", "Coordinates of k are in the reciprocal axes of the conventional cell.", "The remaining notes are on the crystal's structure and ground state.", "Another structure of this formula, one from our own calculations in space group I-4, lies 34 meV per atom below the crystal.", "r²SCAN puts Cu's and Ag's filled d levels too high, so such a compound's gap is typically 0.6 to 1.1 eV too narrow, and can close."], "caution": "Some of these results are doubtful; see the notes after them.", "values": {"r²SCAN_gap_without_the_coupling_eV": 1.0, "r²SCAN_gap_with_the_coupling_eV": 0.95, "valence_top_at": "Γ", "conduction_bottom_at": "zone-boundary point k = (0.5, 0.5, 0)", "valence_spin_splitting_meV": 0, "valence_spin_splitting_coefficient_α_eV_Å": "under 0.05", "conduction_spin_splitting_meV": 0, "conduction_spin_splitting_coefficient_α_eV_Å": 0.09}, "structure": {"cell": {"a": 5.312, "c": 11.176}, "sites": [["Cu", "4d", 0, 0.5, 0.25], ["Be", "2a", 0, 0, 0], ["Si", "2b", 0, 0, 0.5], ["Se", "8i", 0.247, 0.247, 0.1187]], "relaxed_in": "r²SCAN", "starting_structure": "a calculated one, made by putting other elements into a structure from the Materials Project or the Crystallography Open Database and relaxing it with the learned potential PET-OMat"}, "ground_state": {"method": "r²SCAN", "program": "dft", "energy_above_hull_meV_per_atom": 37, "magnetic_order": "none"}, "notes_on_the_results": {"notes": ["r²SCAN's gap with the coupling, 0.95 eV, is well under HSE06's with spin–orbit coupling, 1.66, which can make the spin splittings many times too large.", "Without the coupling, neither edge is a threefold level that lies clear of the other bands, so no split-off energy is given.", "Spins at the valence edge: the band's two branches lie within 1 meV of each other. Near Γ they have no splitting that is linear in k, or one with a coefficient under 0.05 eV Å.", "Spins at the conduction edge: the band's two branches lie within 1 meV of each other. Near the zone-boundary point k = (0.5, 0.5, 0) they part by 2αk, with a linear coefficient α of 0.09 eV Å along [1 1 0] and next to nothing across it. The spins keep mostly to one axis, along [1 −1 0]. Their component along it makes up 98% of their squared length, with each direction of k weighted by its splitting squared. By the same measure, Rashba's pattern makes up 34%. The points that are equivalent to it, or nearly, have other axes, and over them all the share is 50%."]}, "run_times": {"this_property": ["r²SCAN+SOC single point with band energies (8 atoms, 75 k-points, with a search for the band edges over many further k-points): 24 s on 16 vCPUs (AMD EPYC)."]}}